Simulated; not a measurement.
{"formula": "CuCd2V2O8", "space_group": "P-1", "property": "relaxed structure and formation energy", "method": {"name": "r²SCAN+U (U = 3 eV on Cu and 1 eV on V)", "program": "dft", "known_error": "On oxides, oxysalts and halides of mono- and divalent Cu in our tests, each left out of the fit of its elements' energies, it missed measured formation enthalpies by 0.02 eV per atom on average. Its competing phases and elements may have used any of our builds. Put on one zero, their energies agreed within 0.13 meV per atom in nine of ten, but about one magnetic run in fifty ended in another state."}, "notes": ["The hull is built from a list of measured and predicted phases of these elements, in the same method. Most of those were relaxed by a learned potential and then loosely by DFT, which in a few left the potential's cell as it was.", "The energies of the metals with a U, and of O₂, F₂ and Cl₂, each have a shift that is fitted to measured formation enthalpies.", "A label such as O1 counts that element's sites, in the structure's order.", "The formation energy is relative to Cu's fitted energy, hcp Cd, V's fitted energy and O₂'s fitted energy.", "Our list of phases has no other structure of this formula, so none was compared.", "Its gap is called direct or indirect in the zone of the magnetic cell, which is twice as large as the crystal's primitive cell and folds its bands.", "In our tests on ten oxides and oxychlorides of divalent Cu, the gap in r²SCAN with a U missed measured ones by 0.4 eV on average, and was from 1.0 too narrow to 0.4 too wide.", "r²SCAN+U can choose the wrong magnetic order, or give one to a crystal that really has none."], "caution": "Some of these results are doubtful; see the notes after them.", "structure": {"cell": {"a": 5.338, "b": 5.355, "c": 6.693, "alpha": 70.6, "beta": 79.09, "gamma": 71.07}, "sites": [["Cu", "1a", 0, 0, 0], ["Cd", "2i", 0.2358, 0.5247, 0.6649], ["V", "2i", 0.3856, 0.1472, 0.2222], ["O", "2i", 0.1924, 0.3676, 0.3586], ["O", "2i", 0.2244, 0.2166, 0.9982], ["O", "2i", 0.2991, 0.8006, 0.8394], ["O", "2i", 0.3919, 0.819, 0.3729]], "relaxed_in": "r²SCAN+U (U = 3 eV on Cu and 1 eV on V)", "before_relaxation": {"source": "a calculated one from the Open Quantum Materials Database", "space_group": "P-1", "cell": {"a": 5.322, "b": 5.334, "c": 6.764, "alpha": 69.61, "beta": 79.93, "gamma": 69.71}, "sites": [["Cu", "1a", 0, 0, 0], ["Cd", "2i", 0.2321, 0.5374, 0.6619], ["V", "2i", 0.388, 0.1486, 0.2172], ["O", "2i", 0.1984, 0.3763, 0.3529], ["O", "2i", 0.2192, 0.2243, 0.9916], ["O", "2i", 0.2887, 0.8101, 0.8367], ["O", "2i", 0.3863, 0.8141, 0.3692]]}}, "values": {"formation_energy_eV_per_atom": -1.869, "energy_above_hull_meV_per_atom": 17, "band_gap_eV": 2.14, "gap_is_direct": false, "least_direct_gap_eV": 2.2, "density_g_per_cm3": 5.06, "volume_Å3_per_atom": 13.08, "magnetic_order": "antiferromagnetic", "kind_of_order_is_decided_in_this_method": true, "net_moment_μB_per_formula_unit": 0.0, "dimensions_of_bonding": 3, "is_polar": false, "nearest_neighbours_Å": {"V–O": 1.69, "Cu–O": 1.92, "Cd–O": 2.19}, "neighbours": {"Cu": "4 O (2 at 1.92 and 2 at 1.96 Å) [CuO₄ square, angles 87 to 93°]", "Cd": "6 O at 2.19 to 2.53 Å", "V": "4 O at 1.69 to 1.75 Å [VO₄ tetrahedron, angles 106 to 113°]", "O1": "1 V at 1.69 Å and 2 Cd at 2.19 and 2.53 Å", "O2 and O3": "1 V at 1.74 to 1.75 Å, 1 Cu at 1.92 to 1.96 Å (V–O–Cu 120 to 125°) and 1 Cd at 2.30 Å", "O4": "1 V at 1.70 Å and 2 Cd at 2.27 and 2.28 Å"}, "shortest_distances_of_other_pairs_Å": {"Cu–V": 3.17, "Cd–Cd": 3.23, "Cd–V": 3.29, "Cu–Cd": 3.4, "V–V": 3.65}, "lowest_mixture_of_other_formulas": [{"formula": "Cd2V2O7", "space_group": "C2/m", "share_of_atoms": 0.846, "formation_energy_eV_per_atom": -2.081, "structure_is_from": "the Materials Project"}, {"formula": "CuO", "space_group": "C2/c", "share_of_atoms": 0.154, "formation_energy_eV_per_atom": -0.813, "structure_is_from": "the Materials Project"}], "energy_above_that_mixture_meV_per_atom": 17}, "notes_on_the_results": {"notes": ["DFT reaches this structure both by itself and after a learned potential has taken the relaxation's first steps. No distortion of lower symmetry was looked for, except any that an order of spins or orbitals brings, so the crystal may be unstable against one.", "Through its 4 O, Cu shares corners with 4 Cd and 4 V. Through its 6 O, Cd shares edges with 2 Cd, and corners with 2 Cu and 6 V. Through its 4 O, V shares corners with 2 Cu and 6 Cd.", "Occupations of the d shells' natural orbitals, out of 1 for each spin, with U = 3 eV on Cu and 1 eV on V: Cu, majority 1.00, 0.99 × 2, 0.98 × 2 and minority 1.00 × 2, 0.99, 0.98, 0.35; V, 0.35 × 2, 0.33, 0.30, 0.29 in both spins.", "The electrons with a U may settle in several states, and this is the lowest that a search found in this cell."]}, "run_times": {"relaxation_and_ground_state": ["The learned potential PET-OMat, first guess at the structure, which DFT may not use (13 atoms): 11 s on 4 vCPUs (Intel Xeon).", "r²SCAN+U single point, 9 runs (13 atoms): from 17 s (48 k-points, light settings) to 50 s (60 k-points, spin-polarised) on 4 vCPUs (Intel Xeon), summing to 4.8 min.", "r²SCAN+U single point, 12 runs (spin-polarised): from 9 s (26 atoms, 24 k-points, light settings) to 60 s (26 atoms, 120 k-points) on 16 vCPUs (Intel Xeon), summing to 4.2 min.", "r²SCAN+U search for the lowest filling of the orbitals, 3 runs (spin-polarised, light settings): from 20 s (13 atoms, 18 k-points) to 35 s (26 atoms, 8 k-points) on 4 vCPUs (Intel Xeon), summing to 83 s.", "r²SCAN+U relaxation, 3 runs (13 atoms, spin-polarised): from 16 s (60 k-points, 2 steps) to 25 s (60 k-points, 10 steps) on 16 vCPUs (Intel Xeon), summing to 62 s.", "r²SCAN+U single point with band energies, 3 runs (26 atoms, 120 k-points, spin-polarised): from 40 s (bands at 15 k-points) to 89 s (bands at 140 k-points) on 16 vCPUs (Intel Xeon), summing to 3.3 min.", "Together these used 2.7 vCPU-hours."]}}